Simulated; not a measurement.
{"formula": "C4H16Cl6N2Sn", "space_group": "Pnnm", "property": "orbital make-up of the electronic states", "method": {"name": "r²SCAN+rVV10, with Löwdin's projections of the states", "program": "our DFT code", "known_error": "In our tests on 61 crystals, our DFT code and VASP agreed within 0.05 eV on a centre and 1 point on a share nine times in ten, but another choice of orbitals often changes a share by 10 to 60% of itself, and typically moves a centre by 0.1 eV, or by 0.3 for an early metal's d and 0.7 for a metal's p."}, "notes": ["Our DFT code projects the states on free atoms' orbitals, made orthogonal by Löwdin's method, and our own script averages over energy, so counts and shares are approximate.", "A shell's centre is the mean energy of the middle 80% of its filled states, over all its element's atoms, and its marks are the means around their 10% and 90% points. Its count includes its share of the bonds, so a formally empty shell has one too.", "Energies are from the valence-band top, and states are counted down to −12 eV, or −17 for Sn 5s. A shell may have gaps between its marks, so its centre is a mean and needn't be a level. Weight in a distant band can pull a mark far out, and the centre too.", "The shares of the highest filled and the lowest empty state are means over any states that are degenerate with them. Those within 0.3 eV can differ, since a flatter band nearby can outweigh that state.", "The rest of the states lies in shells that aren't named, such as most elements' outer s, or in no orbital, as between the atoms.", "These states are calculated without spin–orbit coupling, which would split Sn 5p.", "The remaining notes are on the crystal's structure and ground state.", "In a crystal of molecules, the gap in r²SCAN+rVV10 was typically 35 to 45% narrower than by G₀W₀ in our tests."], "caution": "Some of these results are doubtful; see the notes after them.", "structure": {"cell": {"a": 7.215, "b": 14.183, "c": 7.103}, "sites": [["N", "4g", 0.3192, 0.3658, 0], ["H", "4g", 0.0551, 0.4281, 0], ["H", "4g", 0.4374, 0.7148, 0], ["H", "8h", 0.0726, 0.3195, 0.1255], ["H", "8h", 0.1396, 0.9045, 0.3852], ["H", "8h", 0.1285, 0.7345, 0.3751], ["Sn", "2a", 0, 0, 0], ["C", "4g", 0.1144, 0.3578, 0], ["C", "4g", 0.4141, 0.2731, 0], ["Cl", "4g", 0.1791, 0.8534, 0], ["Cl", "8h", 0.2013, 0.0637, 0.2467]], "relaxed_in": "r²SCAN+rVV10", "starting_structure": "a calculated one from the Materials Project"}, "values": {"filled_shells": {"N 2p": {"electrons_per_atom": 3.5, "centre_eV": -6.86, "lower_mark_eV": -10.0, "upper_mark_eV": -3.4}, "H 1s": {"electrons_per_atom": 0.6, "centre_eV": -5.02, "lower_mark_eV": -10.3, "upper_mark_eV": -3.1}, "Sn 5s": {"electrons_per_atom": 1.0, "centre_eV": -7.74, "lower_mark_eV": -14.4, "upper_mark_eV": -5.9}, "Sn 5p": {"electrons_per_atom": 1.1, "centre_eV": -2.92, "lower_mark_eV": -3.6, "upper_mark_eV": -2.7}, "C 2p": {"electrons_per_atom": 3.1, "centre_eV": -4.29, "lower_mark_eV": -7.2, "upper_mark_eV": -3.1}, "Cl 3p": {"electrons_per_atom": 5.5, "centre_eV": -1.11, "lower_mark_eV": -3.1, "upper_mark_eV": -0.2}}, "shares_within_0.3_eV_of_the_valence_band_top_percent": {"Cl 3p": 99, "C 2p": 1}, "shares_within_0.3_eV_of_the_conduction_band_bottom_percent": {"Cl 3p": 47, "Sn 5s": 43, "H 1s": 1, "C 2p": 1, "the rest": 8}, "shares_of_the_highest_filled_state_percent": {"Cl 3p": 99}, "shares_of_the_lowest_empty_state_percent": {"Cl 3p": 44, "Sn 5s": 42, "H 1s": 3, "the rest": 10}}, "ground_state": {"method": "r²SCAN+rVV10", "program": "our DFT code", "energy_above_hull_meV_per_atom": 66, "magnetic_order": "none"}, "notes_on_the_results": {"notes": ["What a shell has below the lowest energy that is counted, as in the 2s bands of N, O and F, is left out, so its count can be short. That limit may run through a band here, so the marks and centres of N 2p and H 1s may depend on it."]}, "run_times": {"this_property": ["Our DFT code, r²SCAN+rVV10 single point with density of states (58 atoms, 48 k-points, 256-point k-mesh for the density of states): 2.8 min on 16 vCPUs (Intel Xeon)."]}}